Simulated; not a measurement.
{"material": "monolayer PdSe₂ on NiSi₂(110)", "family": "contacts to monolayer semiconductors", "design": {"channel": "PdSe2", "contact": "NiSi2", "face": "(110)"}, "system": "monolayer PdSe₂ on NiSi₂(110)", "channel": "PdSe₂", "contact": "NiSi₂", "contact_structure": "fluorite", "contact_face": "(110)", "method": "One unstrained sheet on a slab of the contact, relaxed in r²SCAN+rVV10 by our DFT code, with 0.1 eV of Gaussian smearing, from a structure that the learned potential PET-MAD had chosen and relaxed. The free sheet's HSE06 band edges, with spin–orbit shifts from r²SCAN in VASP, are placed by the electrostatic potential at the sheet's innermost atoms. The values are the cells' weighted mean.", "check_against_measurements": {"summary": "Against published spectra of 18 monolayers on clean conductors (such as those of Bruix et al.), hole barriers were 0.20 eV off (root mean square, and 0.64 at worst), and the change from one channel to another 0.13 eV off, while three monolayer transistors' electron barriers (Xing et al. and Liu et al.) were 0.16 to 0.63 eV under the calculated ones. The change from one contact to another is much less sure: in those spectra it was 0.23 eV off, no better than predicting no change (0.20), and in devices, mostly of thicker flakes that were calculated as one sheet, it was 0.34 eV off against 0.42, a gain that rests on one laboratory's series, with only 5 of 14 large calculated changes measured at half their size or more. One more measured contact gave no result, as its relaxation didn't settle. A later comparison, with one spectrum each of MoSSe, WSSe, PtTe₂, phosphorene, arsenene and PbI₂ (such as that of Sakano et al.), was worse: their hole barriers were 0.38 eV off (0.73 for phosphorene), and a change of channel 0.41 eV, against 0.73 for predicting none. Beyond those, only the dichalcogenides of Mo and W, PtSe₂, InSe and GaSe were compared. The other properties, the metallic compounds and most of the other contacts weren't.", "properties": {"electron barrier": {"bar": "missed, with an error of 0.23 eV in a change of contact in spectra, against 0.20 for predicting no change, though it met the bar in devices and, over all the spectra, for a change of channel", "least_change_taken_as_resolved": "0.45 eV"}, "hole barrier": {"bar": "missed, with an error of 0.23 eV in a change of contact in spectra, against 0.20 for predicting no change, though it met the bar in devices and, over all the spectra, for a change of channel", "least_change_taken_as_resolved": "0.45 eV"}}, "failed": {"a barrier's change between two contacts, against spectra": "an error in a change of 0.23 eV, against a bar of 0.40 and 0.20 for predicting no change, though it beat that against devices"}}, "limits": "This is an ideal, clean and static contact to an undoped sheet, unlike a metal that is evaporated straight onto one. The free sheet's edges are moved rigidly, which leaves out the contact's screening of the gap and the mixing of their states. Barriers read from transistors can be far lower. Only pure Fe, Co and Ni have spin, and no charge density wave is looked for, though a contact's free top layer can relax into one. The sheet can shift one thin slab's work function by up to about 0.3 eV.", "caution": "Some of these results are doubtful; see the notes after them.", "definitions": "The electron barrier is the sheet's conduction edge less the Fermi level, and the hole barrier the Fermi level less its valence edge. The spacing is between the two facing planes of atoms. The work of separation parts the two without letting either relax.", "free_sheet": {"structure": "pentagonal", "lattice_A": [5.642, 5.847], "ionisation_energy_eV": 5.971, "electron_affinity_eV": 3.726}, "values": {"electron_barrier_eV": 0.923, "hole_barrier_eV": 1.322, "work_function_of_slab_underside_eV": 4.834, "vacuum_level_change_on_adding_sheet_eV": -0.082, "rigid_work_of_separation_J_per_m2": 0.51, "spacing_between_outer_planes_A": 2.733}, "cells": [{"contact_thickness": "5 planes", "contact_strains": [0.0026, -0.0339], "area_A2": 197.9, "weight": 0.5, "values": {"electron_barrier_eV": 0.96, "hole_barrier_eV": 1.285, "work_function_of_slab_underside_eV": 4.916, "vacuum_level_change_on_adding_sheet_eV": -0.125, "rigid_work_of_separation_J_per_m2": 0.503, "spacing_between_outer_planes_A": 2.737}, "largest_force_eV_per_A": 0.02, "structure_from_learned_potential": {"cell_A": [[-11.283, 0.0, 0.0], [-5.642, -17.54, 0.0], [0.0, 0.0, 26.31]], "symbols": ["Se", "Se", "Pd", "Pd", "Se", "Se", "Se", "Se", "Pd", "Pd", "Se", "Se", "Se", "Se", "Pd", "Pd", "Se", "Se", "Se", "Se", "Pd", "Pd", "Se", "Se", "Se", "Se", "Pd", "Pd", "Se", "Se", "Se", "Se", "Pd", "Pd", "Se", "Se", "Si", "Si", "Si", "Si", "Si", "Si", "Si", "Si", "Si", "Si", "Si", "Si", "Si", "Si", "Si", "Si", "Si", "Si", "Si", "Si", "Ni", "Ni", "Ni", "Ni", "Ni", "Ni", "Ni", "Ni", "Ni", "Ni", "Si", "Si", "Si", "Si", "Si", "Si", "Si", "Si", "Si", "Si", "Si", "Si", "Si", "Si", "Si", "Si", "Si", "Si", "Si", "Si", "Ni", "Ni", "Ni", "Ni", "Ni", "Ni", "Ni", "Ni", "Ni", "Ni", "Si", "Si", "Si", "Si", "Si", "Si", "Si", "Si", "Si", "Si", "Si", "Si", "Si", "Si", "Si", "Si", "Si", "Si", "Si", "Si", "Ni", "Ni", "Ni", "Ni", "Ni", "Ni", "Ni", "Ni", "Ni", "Ni", "Si", "Si", "Si", "Si", "Si", "Si", "Si", "Si", "Si", "Si", "Si", "Si", "Si", "Si", "Si", "Si", "Si", "Si", "Si", "Si", "Ni", "Ni", "Ni", "Ni", "Ni", "Ni", "Ni", "Ni", "Ni", "Ni", "Si", "Si", "Si", "Si", "Si", "Si", "Si", "Si", "Si", "Si", "Si", "Si", "Si", "Si", "Si", "Si", "Si", "Si", "Si", "Si", "Ni", "Ni", "Ni", "Ni", "Ni", "Ni", "Ni", "Ni", "Ni", "Ni"], "positions_A": [[-12.455, -11.532, 19.097], [-10.938, -8.627, 19.094], [-10.284, -10.826, 18.233], [-7.383, -7.895, 18.281], [-9.628, -7.182, 17.716], [-8.111, -10.077, 17.474], [-12.497, -5.749, 19.105], [-10.888, -2.713, 19.187], [-10.258, -4.962, 18.461], [-7.354, -2.092, 18.546], [-9.543, -1.42, 17.729], [-8.017, -4.302, 17.752], [-6.775, -11.552, 18.788], [-5.112, -8.607, 18.794], [-4.571, -10.836, 17.975], [-1.771, -7.922, 18.064], [-4.011, -7.165, 17.218], [-2.274, -10.23, 17.367], [-6.751, -5.726, 19.169], [-5.121, -2.824, 19.252], [-4.607, -4.998, 18.236], [-1.768, -2.06, 18.214], [-4.07, -1.486, 17.566], [-2.349, -4.315, 17.61], [-6.692, 0.141, 19.31], [-5.09, 3.053, 19.059], [-4.592, 0.806, 18.203], [-1.778, 3.797, 17.933], [-4.062, 4.484, 17.372], [-2.432, 1.526, 17.215], [-1.224, 0.216, 18.852], [0.36, 3.09, 18.925], [1.062, 0.846, 18.294], [3.946, 3.739, 18.342], [1.748, 4.408, 17.539], [3.356, 1.454, 17.751], [-10.048, -3.49, 14.8], [-4.974, -1.744, 14.849], [0.128, 0.007, 14.785], [-8.936, -6.996, 14.779], [-3.869, -5.211, 14.723], [-12.852, -12.294, 14.766], [-7.81, -10.507, 14.893], [-2.696, -8.757, 14.702], [-11.736, -15.792, 14.786], [-6.642, -13.969, 14.812], [-7.717, -2.654, 14.784], [-2.618, -0.927, 14.723], [-14.48, -16.69, 14.779], [-6.615, -6.151, 14.773], [-1.525, -4.409, 14.845], [-10.551, -11.391, 14.784], [-5.482, -9.707, 14.794], [-11.668, -7.894, 14.799], [-9.435, -14.928, 14.708], [-4.319, -13.194, 14.867], [-5.783, -3.952, 14.668], [-11.984, -2.196, 14.676], [-6.899, -0.458, 14.67], [-4.65, -7.47, 14.785], [-10.874, -5.682, 14.67], [-8.599, -12.715, 14.691], [-14.811, -10.969, 14.703], [-9.74, -9.206, 14.657], [-7.475, -16.228, 14.781], [-13.667, -14.489, 14.661], [-1.974, -2.631, 12.853], [-8.18, -0.877, 12.853], [-8.744, -16.663, 12.853], [-12.129, -6.139, 12.853], [-7.052, -4.385, 12.853], [-4.795, -11.401, 12.853], [-11.001, -9.647, 12.853], [-5.924, -7.893, 12.853], [-14.95, -14.909, 12.853], [-9.873, -13.155, 12.853], [-10.719, -1.754, 12.853], [-11.283, -17.54, 12.853], [-6.206, -15.786, 12.853], [-9.591, -5.262, 12.853], [-4.513, -3.508, 12.853], [-13.54, -10.524, 12.853], [-8.462, -8.77, 12.853], [-3.385, -7.016, 12.853], [-12.411, -14.032, 12.853], [-7.334, -12.278, 12.853], [-8.885, -3.069, 12.715], [-3.808, -1.316, 12.715], [-15.655, -17.101, 12.715], [-7.757, -6.577, 12.715], [-2.68, -4.823, 12.715], [-11.706, -11.839, 12.715], [-6.629, -10.085, 12.715], [-12.834, -8.331, 12.715], [-10.578, -15.347, 12.715], [-5.5, -13.593, 12.715], [-5.077, -1.754, 10.879], [-11.283, 0.0, 10.879], [-11.847, -15.786, 10.879], [-3.949, -5.262, 10.879], [-10.155, -3.508, 10.879], [-7.898, -10.524, 10.879], [-2.821, -8.77, 10.879], [-9.026, -7.016, 10.879], [-6.77, -14.032, 10.879], [-12.976, -12.278, 10.879], [-2.539, -0.877, 10.879], [-14.386, -16.663, 10.879], [-9.309, -14.909, 10.879], [-1.41, -4.385, 10.879], [-7.616, -2.631, 10.879], [-5.36, -9.647, 10.879], [-11.565, -7.893, 10.879], [-6.488, -6.139, 10.879], [-4.231, -13.155, 10.879], [-10.437, -11.401, 10.879], [-11.988, -2.192, 10.892], [-6.911, -0.438, 10.892], [-7.475, -16.224, 10.892], [-10.86, -5.7, 10.892], [-5.783, -3.946, 10.892], [-14.809, -10.962, 10.892], [-9.732, -9.208, 10.892], [-4.654, -7.454, 10.892], [-13.681, -14.47, 10.892], [-8.603, -12.716, 10.892], [-8.18, -0.877, 8.939], [-8.744, -16.663, 8.939], [-14.95, -14.909, 8.939], [-7.052, -4.385, 8.939], [-1.974, -2.631, 8.939], [-11.001, -9.647, 8.939], [-5.924, -7.893, 8.939], [-12.129, -6.139, 8.939], [-9.873, -13.155, 8.939], [-4.795, -11.401, 8.939], [-5.642, 0.0, 8.939], [-6.206, -15.786, 8.939], [-12.411, -14.032, 8.939], [-4.513, -3.508, 8.939], [-10.719, -1.754, 8.939], [-8.462, -8.77, 8.939], [-3.385, -7.016, 8.939], [-9.591, -5.262, 8.939], [-7.334, -12.278, 8.939], [-13.54, -10.524, 8.939], [-3.808, -1.316, 9.031], [-15.655, -17.101, 9.031], [-10.578, -15.347, 9.031], [-2.68, -4.823, 9.031], [-8.885, -3.069, 9.031], [-6.629, -10.085, 9.031], [-12.834, -8.331, 9.031], [-7.757, -6.577, 9.031], [-5.5, -13.593, 9.031], [-11.706, -11.839, 9.031], [0.0, 0.0, 7.0], [-11.847, -15.786, 7.0], [-6.77, -14.032, 7.0], [-10.155, -3.508, 7.0], [-5.077, -1.754, 7.0], [-2.821, -8.77, 7.0], [-9.026, -7.016, 7.0], [-3.949, -5.262, 7.0], [-12.976, -12.278, 7.0], [-7.898, -10.524, 7.0], [-14.386, -16.663, 7.0], [-9.309, -14.909, 7.0], [-4.231, -13.155, 7.0], [-7.616, -2.631, 7.0], [-2.539, -0.877, 7.0], [-11.565, -7.893, 7.0], [-6.488, -6.139, 7.0], [-1.41, -4.385, 7.0], [-10.437, -11.401, 7.0], [-5.36, -9.647, 7.0], [-6.911, -0.438, 7.13], [-7.475, -16.224, 7.13], [-13.681, -14.47, 7.13], [-5.783, -3.946, 7.13], [-11.988, -2.192, 7.13], [-9.732, -9.208, 7.13], [-4.654, -7.454, 7.13], [-10.86, -5.7, 7.13], [-8.603, -12.716, 7.13], [-14.809, -10.962, 7.13]]}, "structure_after_dft": {"cell_A": [[-11.283, 0.0, 0.0], [-5.642, -17.54, 0.0], [0.0, 0.0, 26.31]], "symbols": ["Se", "Se", "Pd", "Pd", "Se", "Se", "Se", "Se", "Pd", "Pd", "Se", "Se", "Se", "Se", "Pd", "Pd", "Se", "Se", "Se", "Se", "Pd", "Pd", "Se", "Se", "Se", "Se", "Pd", "Pd", "Se", "Se", "Se", "Se", "Pd", "Pd", "Se", "Se", "Si", "Si", "Si", "Si", "Si", "Si", "Si", "Si", "Si", "Si", "Si", "Si", "Si", "Si", "Si", "Si", "Si", "Si", "Si", "Si", "Ni", "Ni", "Ni", "Ni", "Ni", "Ni", "Ni", "Ni", "Ni", "Ni", "Si", "Si", "Si", "Si", "Si", "Si", "Si", "Si", "Si", "Si", "Si", "Si", "Si", "Si", "Si", "Si", "Si", "Si", "Si", "Si", "Ni", "Ni", "Ni", "Ni", "Ni", "Ni", "Ni", "Ni", "Ni", "Ni", "Si", "Si", "Si", "Si", "Si", "Si", "Si", "Si", "Si", "Si", "Si", "Si", "Si", "Si", "Si", "Si", "Si", "Si", "Si", "Si", "Ni", "Ni", "Ni", "Ni", "Ni", "Ni", "Ni", "Ni", "Ni", "Ni", "Si", "Si", "Si", "Si", "Si", "Si", "Si", "Si", "Si", "Si", "Si", "Si", "Si", "Si", "Si", "Si", "Si", "Si", "Si", "Si", "Ni", "Ni", "Ni", "Ni", "Ni", "Ni", "Ni", "Ni", "Ni", "Ni", "Si", "Si", "Si", "Si", "Si", "Si", "Si", "Si", "Si", "Si", "Si", "Si", "Si", "Si", "Si", "Si", "Si", "Si", "Si", "Si", "Ni", "Ni", "Ni", "Ni", "Ni", "Ni", "Ni", "Ni", "Ni", "Ni"], "positions_A": [[-12.45, -11.614, 19.012], [-11.0, -8.688, 19.072], [-10.306, -10.839, 18.142], [-7.418, -7.919, 18.233], [-9.681, -7.212, 17.689], [-8.111, -10.1, 17.447], [-12.508, -5.803, 19.097], [-10.933, -2.77, 19.18], [-10.288, -4.995, 18.43], [-7.36, -2.115, 18.555], [-9.556, -1.439, 17.753], [-8.04, -4.312, 17.772], [-6.756, -11.591, 18.777], [-5.16, -8.662, 18.759], [-4.589, -10.859, 17.909], [-1.792, -7.938, 18.001], [-4.045, -7.191, 17.199], [-2.304, -10.233, 17.265], [-6.745, -5.78, 19.14], [-5.135, -2.865, 19.27], [-4.622, -5.007, 18.191], [-1.772, -2.078, 18.177], [-4.089, -1.533, 17.511], [-2.344, -4.331, 17.584], [-6.667, 0.112, 19.262], [-5.121, 2.998, 18.962], [-4.603, 0.77, 18.119], [-1.766, 3.789, 17.85], [-4.041, 4.494, 17.282], [-2.425, 1.504, 17.172], [-1.226, 0.184, 18.85], [0.334, 3.046, 18.891], [1.049, 0.817, 18.28], [3.945, 3.696, 18.213], [1.73, 4.38, 17.493], [3.33, 1.406, 17.682], [-10.043, -3.485, 14.78], [-4.97, -1.728, 14.795], [0.118, 0.019, 14.786], [-8.927, -6.996, 14.761], [-3.873, -5.204, 14.716], [-12.838, -12.288, 14.757], [-7.799, -10.499, 14.837], [-2.698, -8.754, 14.71], [-11.723, -15.783, 14.788], [-6.643, -13.966, 14.803], [-7.724, -2.65, 14.766], [-2.614, -0.915, 14.726], [-14.49, -16.682, 14.775], [-6.616, -6.156, 14.785], [-1.527, -4.413, 14.789], [-10.544, -11.374, 14.783], [-5.48, -9.698, 14.791], [-11.676, -7.889, 14.787], [-9.442, -14.924, 14.705], [-4.327, -13.193, 14.789], [-5.791, -3.944, 14.68], [-11.984, -2.194, 14.688], [-6.907, -0.45, 14.687], [-4.638, -7.458, 14.778], [-10.867, -5.683, 14.69], [-8.609, -12.711, 14.712], [-14.795, -10.965, 14.722], [-9.741, -9.194, 14.673], [-7.483, -16.212, 14.772], [-13.662, -14.478, 14.687], [-1.974, -2.631, 12.854], [-8.18, -0.877, 12.854], [-8.744, -16.663, 12.854], [-12.129, -6.139, 12.854], [-7.052, -4.385, 12.854], [-4.795, -11.401, 12.854], [-11.001, -9.647, 12.854], [-5.924, -7.893, 12.854], [-14.95, -14.909, 12.854], [-9.873, -13.155, 12.854], [-10.719, -1.754, 12.854], [-11.283, -17.54, 12.854], [-6.206, -15.786, 12.854], [-9.591, -5.262, 12.854], [-4.513, -3.508, 12.854], [-13.54, -10.524, 12.854], [-8.462, -8.77, 12.854], [-3.385, -7.016, 12.854], [-12.411, -14.032, 12.854], [-7.334, -12.278, 12.854], [-8.885, -3.069, 12.735], [-3.808, -1.316, 12.735], [-15.655, -17.101, 12.735], [-7.757, -6.577, 12.735], [-2.68, -4.823, 12.735], [-11.706, -11.839, 12.735], [-6.629, -10.085, 12.735], [-12.834, -8.331, 12.735], [-10.578, -15.347, 12.735], [-5.5, -13.593, 12.735], [-5.077, -1.754, 10.891], [-11.283, 0.0, 10.891], [-11.847, -15.786, 10.891], [-3.949, -5.262, 10.891], [-10.155, -3.508, 10.891], [-7.898, -10.524, 10.891], [-2.821, -8.77, 10.891], [-9.026, -7.016, 10.891], [-6.77, -14.032, 10.891], [-12.976, -12.278, 10.891], [-2.539, -0.877, 10.891], [-14.386, -16.663, 10.891], [-9.309, -14.909, 10.891], [-1.41, -4.385, 10.891], [-7.616, -2.631, 10.891], [-5.36, -9.647, 10.891], [-11.565, -7.893, 10.891], [-6.488, -6.139, 10.891], [-4.231, -13.155, 10.891], [-10.437, -11.401, 10.891], [-11.988, -2.192, 10.896], [-6.911, -0.438, 10.896], [-7.475, -16.224, 10.896], [-10.86, -5.7, 10.896], [-5.783, -3.946, 10.896], [-14.809, -10.962, 10.896], [-9.732, -9.208, 10.896], [-4.654, -7.454, 10.896], [-13.681, -14.47, 10.896], [-8.603, -12.716, 10.896], [-8.18, -0.877, 8.952], [-8.744, -16.663, 8.952], [-14.95, -14.909, 8.952], [-7.052, -4.385, 8.952], [-1.974, -2.631, 8.952], [-11.001, -9.647, 8.952], [-5.924, -7.893, 8.952], [-12.129, -6.139, 8.952], [-9.873, -13.155, 8.952], [-4.795, -11.401, 8.952], [-5.642, 0.0, 8.952], [-6.206, -15.786, 8.952], [-12.411, -14.032, 8.952], [-4.513, -3.508, 8.952], [-10.719, -1.754, 8.952], [-8.462, -8.77, 8.952], [-3.385, -7.016, 8.952], [-9.591, -5.262, 8.952], [-7.334, -12.278, 8.952], [-13.54, -10.524, 8.952], [-3.808, -1.316, 9.034], [-15.655, -17.101, 9.034], [-10.578, -15.347, 9.034], [-2.68, -4.823, 9.034], [-8.885, -3.069, 9.034], [-6.629, -10.085, 9.034], [-12.834, -8.331, 9.034], [-7.757, -6.577, 9.034], [-5.5, -13.593, 9.034], [-11.706, -11.839, 9.034], [0.0, 0.0, 7.048], [-11.847, -15.786, 7.048], [-6.77, -14.032, 7.048], [-10.155, -3.508, 7.048], [-5.077, -1.754, 7.048], [-2.821, -8.77, 7.048], [-9.026, -7.016, 7.048], [-3.949, -5.262, 7.048], [-12.976, -12.278, 7.048], [-7.898, -10.524, 7.048], [-14.386, -16.663, 7.048], [-9.309, -14.909, 7.048], [-4.231, -13.155, 7.048], [-7.616, -2.631, 7.048], [-2.539, -0.877, 7.048], [-11.565, -7.893, 7.048], [-6.488, -6.139, 7.048], [-1.41, -4.385, 7.048], [-10.437, -11.401, 7.048], [-5.36, -9.647, 7.048], [-6.911, -0.438, 7.135], [-7.475, -16.224, 7.135], [-13.681, -14.47, 7.135], [-5.783, -3.946, 7.135], [-11.988, -2.192, 7.135], [-9.732, -9.208, 7.135], [-4.654, -7.454, 7.135], [-10.86, -5.7, 7.135], [-8.603, -12.716, 7.135], [-14.809, -10.962, 7.135]]}}, {"contact_thickness": "6 planes", "contact_strains": [0.0026, -0.0339], "area_A2": 197.9, "weight": 0.5, "values": {"electron_barrier_eV": 0.885, "hole_barrier_eV": 1.36, "work_function_of_slab_underside_eV": 4.752, "vacuum_level_change_on_adding_sheet_eV": -0.039, "rigid_work_of_separation_J_per_m2": 0.517, "spacing_between_outer_planes_A": 2.729}, "largest_force_eV_per_A": 0.032, "structure_from_learned_potential": {"cell_A": [[-11.283, 0.0, 0.0], [-5.642, -17.54, 0.0], [0.0, 0.0, 28.21]], "symbols": ["Se", "Se", "Pd", "Pd", "Se", "Se", "Se", "Se", "Pd", "Pd", "Se", "Se", "Se", "Se", "Pd", "Pd", "Se", "Se", "Se", "Se", "Pd", "Pd", "Se", "Se", "Se", "Se", "Pd", "Pd", "Se", "Se", "Se", "Se", "Pd", "Pd", "Se", "Se", "Si", "Si", "Si", "Si", "Si", "Si", "Si", "Si", "Si", "Si", "Si", "Si", "Si", "Si", "Si", "Si", "Si", "Si", "Si", "Si", "Ni", "Ni", "Ni", "Ni", "Ni", "Ni", "Ni", "Ni", "Ni", "Ni", "Si", "Si", "Si", "Si", "Si", "Si", "Si", "Si", "Si", "Si", "Si", "Si", "Si", "Si", "Si", "Si", "Si", "Si", "Si", "Si", "Ni", "Ni", "Ni", "Ni", "Ni", "Ni", "Ni", "Ni", "Ni", "Ni", "Si", "Si", "Si", "Si", "Si", "Si", "Si", "Si", "Si", "Si", "Si", "Si", "Si", "Si", "Si", "Si", "Si", "Si", "Si", "Si", "Ni", "Ni", "Ni", "Ni", "Ni", "Ni", "Ni", "Ni", "Ni", "Ni", "Si", "Si", "Si", "Si", "Si", "Si", "Si", "Si", "Si", "Si", "Si", "Si", "Si", "Si", "Si", "Si", "Si", "Si", "Si", "Si", "Ni", "Ni", "Ni", "Ni", "Ni", "Ni", "Ni", "Ni", "Ni", "Ni", "Si", "Si", "Si", "Si", "Si", "Si", "Si", "Si", "Si", "Si", "Si", "Si", "Si", "Si", "Si", "Si", "Si", "Si", "Si", "Si", "Ni", "Ni", "Ni", "Ni", "Ni", "Ni", "Ni", "Ni", "Ni", "Ni", "Si", "Si", "Si", "Si", "Si", "Si", "Si", "Si", "Si", "Si", "Si", "Si", "Si", "Si", "Si", "Si", "Si", "Si", "Si", "Si", "Ni", "Ni", "Ni", "Ni", "Ni", "Ni", "Ni", "Ni", "Ni", "Ni"], "positions_A": [[-24.354, -21.544, 21.039], [-22.739, -18.504, 21.106], [-22.118, -20.755, 20.382], [-19.214, -17.882, 20.458], [-21.404, -17.215, 19.634], [-19.878, -20.095, 19.67], [-24.359, -15.576, 20.777], [-22.762, -12.709, 20.867], [-22.075, -14.952, 20.209], [-19.196, -12.056, 20.208], [-21.407, -11.384, 19.451], [-19.787, -14.347, 19.641], [-18.619, -21.513, 21.097], [-16.987, -18.613, 21.183], [-16.47, -20.79, 20.175], [-13.629, -17.855, 20.156], [-15.924, -17.283, 19.504], [-14.212, -20.109, 19.553], [-18.548, -15.643, 21.21], [-16.949, -12.732, 20.928], [-16.441, -14.984, 20.11], [-13.622, -12.002, 19.896], [-15.878, -11.299, 19.274], [-14.271, -14.264, 19.139], [-18.669, -9.792, 20.968], [-17.155, -6.887, 21.007], [-16.492, -9.079, 20.135], [-13.603, -6.147, 20.211], [-15.848, -5.436, 19.637], [-14.308, -8.334, 19.406], [-12.991, -9.806, 20.748], [-11.331, -6.854, 20.727], [-10.79, -9.09, 19.924], [-7.993, -6.174, 19.994], [-10.23, -5.416, 19.151], [-8.51, -8.472, 19.276], [-10.063, -3.454, 16.619], [-4.965, -1.735, 16.688], [0.109, 0.011, 16.733], [-8.899, -6.995, 16.594], [-3.853, -5.242, 16.67], [-12.846, -12.219, 16.687], [-7.772, -10.535, 16.656], [-2.725, -8.751, 16.795], [-11.719, -15.776, 16.675], [-6.658, -14.032, 16.674], [-7.734, -2.657, 16.731], [-2.64, -0.903, 16.675], [-14.475, -16.717, 16.62], [-6.593, -6.145, 16.686], [-1.541, -4.4, 16.668], [-10.534, -11.44, 16.765], [-5.478, -9.639, 16.67], [-11.692, -7.95, 16.68], [-9.408, -14.938, 16.668], [-4.363, -13.179, 16.601], [-5.795, -3.931, 16.58], [-11.987, -2.201, 16.578], [-6.908, -0.442, 16.585], [-4.66, -7.454, 16.57], [-10.855, -5.711, 16.697], [-8.593, -12.731, 16.574], [-14.807, -10.962, 16.602], [-9.733, -9.212, 16.615], [-7.463, -16.243, 16.58], [-13.685, -14.474, 16.691], [-1.974, -2.631, 14.768], [-8.18, -0.877, 14.768], [-8.744, -16.663, 14.768], [-12.129, -6.139, 14.768], [-7.052, -4.385, 14.768], [-4.795, -11.401, 14.768], [-11.001, -9.647, 14.768], [-5.924, -7.893, 14.768], [-14.95, -14.909, 14.768], [-9.873, -13.155, 14.768], [-10.719, -1.754, 14.768], [-11.283, -17.54, 14.768], [-6.206, -15.786, 14.768], [-9.591, -5.262, 14.768], [-4.513, -3.508, 14.768], [-13.54, -10.524, 14.768], [-8.462, -8.77, 14.768], [-3.385, -7.016, 14.768], [-12.411, -14.032, 14.768], [-7.334, -12.278, 14.768], [-8.885, -3.069, 14.589], [-3.808, -1.316, 14.589], [-15.655, -17.101, 14.589], [-7.757, -6.577, 14.589], [-2.68, -4.823, 14.589], [-11.706, -11.839, 14.589], [-6.629, -10.085, 14.589], [-12.834, -8.331, 14.589], [-10.578, -15.347, 14.589], [-5.5, -13.593, 14.589], [-5.077, -1.754, 12.765], [-11.283, 0.0, 12.765], [-11.847, -15.786, 12.765], [-3.949, -5.262, 12.765], [-10.155, -3.508, 12.765], [-7.898, -10.524, 12.765], [-2.821, -8.77, 12.765], [-9.026, -7.016, 12.765], [-6.77, -14.032, 12.765], [-12.976, -12.278, 12.765], [-2.539, -0.877, 12.765], [-14.386, -16.663, 12.765], [-9.309, -14.909, 12.765], [-1.41, -4.385, 12.765], [-7.616, -2.631, 12.765], [-5.36, -9.647, 12.765], [-11.565, -7.893, 12.765], [-6.488, -6.139, 12.765], [-4.231, -13.155, 12.765], [-10.437, -11.401, 12.765], [-11.988, -2.192, 12.816], [-6.911, -0.438, 12.816], [-7.475, -16.224, 12.816], [-10.86, -5.7, 12.816], [-5.783, -3.946, 12.816], [-14.809, -10.962, 12.816], [-9.732, -9.208, 12.816], [-4.654, -7.454, 12.816], [-13.681, -14.47, 12.816], [-8.603, -12.716, 12.816], [-8.18, -0.877, 10.892], [-8.744, -16.663, 10.892], [-14.95, -14.909, 10.892], [-7.052, -4.385, 10.892], [-1.974, -2.631, 10.892], [-11.001, -9.647, 10.892], [-5.924, -7.893, 10.892], [-12.129, -6.139, 10.892], [-9.873, -13.155, 10.892], [-4.795, -11.401, 10.892], [-5.642, 0.0, 10.892], [-6.206, -15.786, 10.892], [-12.411, -14.032, 10.892], [-4.513, -3.508, 10.892], [-10.719, -1.754, 10.892], [-8.462, -8.77, 10.892], [-3.385, -7.016, 10.892], [-9.591, -5.262, 10.892], [-7.334, -12.278, 10.892], [-13.54, -10.524, 10.892], [-3.808, -1.316, 10.848], [-15.655, -17.101, 10.848], [-10.578, -15.347, 10.848], [-2.68, -4.823, 10.848], [-8.885, -3.069, 10.848], [-6.629, -10.085, 10.848], [-12.834, -8.331, 10.848], [-7.757, -6.577, 10.848], [-5.5, -13.593, 10.848], [-11.706, -11.839, 10.848], [0.0, 0.0, 8.912], [-11.847, -15.786, 8.912], [-6.77, -14.032, 8.912], [-10.155, -3.508, 8.912], [-5.077, -1.754, 8.912], [-2.821, -8.77, 8.912], [-9.026, -7.016, 8.912], [-3.949, -5.262, 8.912], [-12.976, -12.278, 8.912], [-7.898, -10.524, 8.912], [-14.386, -16.663, 8.912], [-9.309, -14.909, 8.912], [-4.231, -13.155, 8.912], [-7.616, -2.631, 8.912], [-2.539, -0.877, 8.912], [-11.565, -7.893, 8.912], [-6.488, -6.139, 8.912], [-1.41, -4.385, 8.912], [-10.437, -11.401, 8.912], [-5.36, -9.647, 8.912], [-6.911, -0.438, 9.057], [-7.475, -16.224, 9.057], [-13.681, -14.47, 9.057], [-5.783, -3.946, 9.057], [-11.988, -2.192, 9.057], [-9.732, -9.208, 9.057], [-4.654, -7.454, 9.057], [-10.86, -5.7, 9.057], [-8.603, -12.716, 9.057], [-14.809, -10.962, 9.057], [-8.744, -16.663, 7.0], [-14.95, -14.909, 7.0], [-9.873, -13.155, 7.0], [-1.974, -2.631, 7.0], [-8.18, -0.877, 7.0], [-5.924, -7.893, 7.0], [-12.129, -6.139, 7.0], [-7.052, -4.385, 7.0], [-4.795, -11.401, 7.0], [-11.001, -9.647, 7.0], [-6.206, -15.786, 7.0], [-12.411, -14.032, 7.0], [-7.334, -12.278, 7.0], [-10.719, -1.754, 7.0], [-11.283, -17.54, 7.0], [-3.385, -7.016, 7.0], [-9.591, -5.262, 7.0], [-4.513, -3.508, 7.0], [-13.54, -10.524, 7.0], [-8.462, -8.77, 7.0], [-15.655, -17.101, 7.108], [-10.578, -15.347, 7.108], [-5.5, -13.593, 7.108], [-8.885, -3.069, 7.108], [-3.808, -1.316, 7.108], [-12.834, -8.331, 7.108], [-7.757, -6.577, 7.108], [-2.68, -4.823, 7.108], [-11.706, -11.839, 7.108], [-6.629, -10.085, 7.108]]}, "structure_after_dft": {"cell_A": [[-11.283, 0.0, 0.0], [-5.642, -17.54, 0.0], [0.0, 0.0, 28.21]], "symbols": ["Se", "Se", "Pd", "Pd", "Se", "Se", "Se", "Se", "Pd", "Pd", "Se", "Se", "Se", "Se", "Pd", "Pd", "Se", "Se", "Se", "Se", "Pd", "Pd", "Se", "Se", "Se", "Se", "Pd", "Pd", "Se", "Se", "Se", "Se", "Pd", "Pd", "Se", "Se", "Si", "Si", "Si", "Si", "Si", "Si", "Si", "Si", "Si", "Si", "Si", "Si", "Si", "Si", "Si", "Si", "Si", "Si", "Si", "Si", "Ni", "Ni", "Ni", "Ni", "Ni", "Ni", "Ni", "Ni", "Ni", "Ni", "Si", "Si", "Si", "Si", "Si", "Si", "Si", "Si", "Si", "Si", "Si", "Si", "Si", "Si", "Si", "Si", "Si", "Si", "Si", "Si", "Ni", "Ni", "Ni", "Ni", "Ni", "Ni", "Ni", "Ni", "Ni", "Ni", "Si", "Si", "Si", "Si", "Si", "Si", "Si", "Si", "Si", "Si", "Si", "Si", "Si", "Si", "Si", "Si", "Si", "Si", "Si", "Si", "Ni", "Ni", "Ni", "Ni", "Ni", "Ni", "Ni", "Ni", "Ni", "Ni", "Si", "Si", "Si", "Si", "Si", "Si", "Si", "Si", "Si", "Si", "Si", "Si", "Si", "Si", "Si", "Si", "Si", "Si", "Si", "Si", "Ni", "Ni", "Ni", "Ni", "Ni", "Ni", "Ni", "Ni", "Ni", "Ni", "Si", "Si", "Si", "Si", "Si", "Si", "Si", "Si", "Si", "Si", "Si", "Si", "Si", "Si", "Si", "Si", "Si", "Si", "Si", "Si", "Ni", "Ni", "Ni", "Ni", "Ni", "Ni", "Ni", "Ni", "Ni", "Ni", "Si", "Si", "Si", "Si", "Si", "Si", "Si", "Si", "Si", "Si", "Si", "Si", "Si", "Si", "Si", "Si", "Si", "Si", "Si", "Si", "Ni", "Ni", "Ni", "Ni", "Ni", "Ni", "Ni", "Ni", "Ni", "Ni"], "positions_A": [[-24.353, -21.641, 20.991], [-22.766, -18.611, 21.085], [-22.14, -20.831, 20.299], [-19.214, -17.933, 20.441], [-21.418, -17.265, 19.65], [-19.887, -20.136, 19.655], [-24.363, -15.64, 20.791], [-22.765, -12.779, 20.847], [-22.089, -15.014, 20.204], [-19.196, -12.141, 19.95], [-21.445, -11.452, 19.349], [-19.823, -14.451, 19.52], [-18.62, -21.588, 21.061], [-16.992, -18.666, 21.191], [-16.477, -20.822, 20.149], [-13.62, -17.906, 20.131], [-15.918, -17.361, 19.446], [-14.212, -20.152, 19.522], [-18.523, -15.696, 21.136], [-16.993, -12.815, 20.742], [-16.447, -15.056, 20.003], [-13.595, -12.038, 19.83], [-15.806, -11.296, 19.122], [-14.252, -14.31, 19.099], [-18.673, -9.927, 20.792], [-17.229, -6.987, 20.948], [-16.505, -9.124, 20.012], [-13.623, -6.199, 20.167], [-15.885, -5.52, 19.577], [-14.295, -8.379, 19.375], [-12.941, -9.863, 20.711], [-11.357, -6.942, 20.678], [-10.793, -9.134, 19.788], [-8.018, -6.217, 19.877], [-10.272, -5.45, 19.122], [-8.535, -8.49, 19.058], [-10.075, -3.458, 16.605], [-4.971, -1.727, 16.656], [0.106, 0.021, 16.663], [-8.91, -6.988, 16.602], [-3.849, -5.24, 16.633], [-12.861, -12.224, 16.672], [-7.763, -10.526, 16.64], [-2.721, -8.75, 16.735], [-11.735, -15.766, 16.672], [-6.651, -14.02, 16.663], [-7.731, -2.654, 16.662], [-2.641, -0.898, 16.645], [-14.467, -16.698, 16.615], [-6.592, -6.138, 16.656], [-1.529, -4.404, 16.669], [-10.546, -11.434, 16.663], [-5.466, -9.623, 16.671], [-11.686, -7.939, 16.671], [-9.412, -14.927, 16.651], [-4.356, -13.181, 16.591], [-5.788, -3.927, 16.613], [-11.994, -2.193, 16.6], [-6.909, -0.437, 16.609], [-4.66, -7.442, 16.598], [-10.844, -5.704, 16.699], [-8.587, -12.715, 16.619], [-14.822, -10.963, 16.639], [-9.716, -9.208, 16.656], [-7.471, -16.232, 16.609], [-13.689, -14.463, 16.696], [-1.974, -2.631, 14.778], [-8.18, -0.877, 14.778], [-8.744, -16.663, 14.778], [-12.129, -6.139, 14.778], [-7.052, -4.385, 14.778], [-4.795, -11.401, 14.778], [-11.001, -9.647, 14.778], [-5.924, -7.893, 14.778], [-14.95, -14.909, 14.778], [-9.873, -13.155, 14.778], [-10.719, -1.754, 14.778], [-11.283, -17.54, 14.778], [-6.206, -15.786, 14.778], [-9.591, -5.262, 14.778], [-4.513, -3.508, 14.778], [-13.54, -10.524, 14.778], [-8.462, -8.77, 14.778], [-3.385, -7.016, 14.778], [-12.411, -14.032, 14.778], [-7.334, -12.278, 14.778], [-8.885, -3.069, 14.595], [-3.808, -1.316, 14.595], [-15.655, -17.101, 14.595], [-7.757, -6.577, 14.595], [-2.68, -4.823, 14.595], [-11.706, -11.839, 14.595], [-6.629, -10.085, 14.595], [-12.834, -8.331, 14.595], [-10.578, -15.347, 14.595], [-5.5, -13.593, 14.595], [-5.077, -1.754, 12.769], [-11.283, 0.0, 12.769], [-11.847, -15.786, 12.769], [-3.949, -5.262, 12.769], [-10.155, -3.508, 12.769], [-7.898, -10.524, 12.769], [-2.821, -8.77, 12.769], [-9.026, -7.016, 12.769], [-6.77, -14.032, 12.769], [-12.976, -12.278, 12.769], [-2.539, -0.877, 12.769], [-14.386, -16.663, 12.769], [-9.309, -14.909, 12.769], [-1.41, -4.385, 12.769], [-7.616, -2.631, 12.769], [-5.36, -9.647, 12.769], [-11.565, -7.893, 12.769], [-6.488, -6.139, 12.769], [-4.231, -13.155, 12.769], [-10.437, -11.401, 12.769], [-11.988, -2.192, 12.843], [-6.911, -0.438, 12.843], [-7.475, -16.224, 12.843], [-10.86, -5.7, 12.843], [-5.783, -3.946, 12.843], [-14.809, -10.962, 12.843], [-9.732, -9.208, 12.843], [-4.654, -7.454, 12.843], [-13.681, -14.47, 12.843], [-8.603, -12.716, 12.843], [-8.18, -0.877, 10.916], [-8.744, -16.663, 10.916], [-14.95, -14.909, 10.916], [-7.052, -4.385, 10.916], [-1.974, -2.631, 10.916], [-11.001, -9.647, 10.916], [-5.924, -7.893, 10.916], [-12.129, -6.139, 10.916], [-9.873, -13.155, 10.916], [-4.795, -11.401, 10.916], [-5.642, 0.0, 10.916], [-6.206, -15.786, 10.916], [-12.411, -14.032, 10.916], [-4.513, -3.508, 10.916], [-10.719, -1.754, 10.916], [-8.462, -8.77, 10.916], [-3.385, -7.016, 10.916], [-9.591, -5.262, 10.916], [-7.334, -12.278, 10.916], [-13.54, -10.524, 10.916], [-3.808, -1.316, 10.845], [-15.655, -17.101, 10.845], [-10.578, -15.347, 10.845], [-2.68, -4.823, 10.845], [-8.885, -3.069, 10.845], [-6.629, -10.085, 10.845], [-12.834, -8.331, 10.845], [-7.757, -6.577, 10.845], [-5.5, -13.593, 10.845], [-11.706, -11.839, 10.845], [0.0, 0.0, 8.928], [-11.847, -15.786, 8.928], [-6.77, -14.032, 8.928], [-10.155, -3.508, 8.928], [-5.077, -1.754, 8.928], [-2.821, -8.77, 8.928], [-9.026, -7.016, 8.928], [-3.949, -5.262, 8.928], [-12.976, -12.278, 8.928], [-7.898, -10.524, 8.928], [-14.386, -16.663, 8.928], [-9.309, -14.909, 8.928], [-4.231, -13.155, 8.928], [-7.616, -2.631, 8.928], [-2.539, -0.877, 8.928], [-11.565, -7.893, 8.928], [-6.488, -6.139, 8.928], [-1.41, -4.385, 8.928], [-10.437, -11.401, 8.928], [-5.36, -9.647, 8.928], [-6.911, -0.438, 9.078], [-7.475, -16.224, 9.078], [-13.681, -14.47, 9.078], [-5.783, -3.946, 9.078], [-11.988, -2.192, 9.078], [-9.732, -9.208, 9.078], [-4.654, -7.454, 9.078], [-10.86, -5.7, 9.078], [-8.603, -12.716, 9.078], [-14.809, -10.962, 9.078], [-8.744, -16.663, 7.065], [-14.95, -14.909, 7.065], [-9.873, -13.155, 7.065], [-1.974, -2.631, 7.065], [-8.18, -0.877, 7.065], [-5.924, -7.893, 7.065], [-12.129, -6.139, 7.065], [-7.052, -4.385, 7.065], [-4.795, -11.401, 7.065], [-11.001, -9.647, 7.065], [-6.206, -15.786, 7.065], [-12.411, -14.032, 7.065], [-7.334, -12.278, 7.065], [-10.719, -1.754, 7.065], [-11.283, -17.54, 7.065], [-3.385, -7.016, 7.065], [-9.591, -5.262, 7.065], [-4.513, -3.508, 7.065], [-13.54, -10.524, 7.065], [-8.462, -8.77, 7.065], [-15.655, -17.101, 7.114], [-10.578, -15.347, 7.114], [-5.5, -13.593, 7.114], [-8.885, -3.069, 7.114], [-3.808, -1.316, 7.114], [-12.834, -8.331, 7.114], [-7.757, -6.577, 7.114], [-2.68, -4.823, 7.114], [-11.706, -11.839, 7.114], [-6.629, -10.085, 7.114]]}}], "notes_on_the_results": {"known_limit": "For monolayer PdSe₂ on NiSi₂(110), the barriers depend on where in the sheet its HSE06 edges are lined up. If r²SCAN+rVV10's potential is read at the face that is away from the contact, in place of the innermost atoms, the electron barrier is about 0.12 eV higher, and the hole barrier as much lower, which is 5% of the sheet's gap. Which reading is the better is untested here, so that is an uncertainty, and not a correction. Both come from the same runs of our DFT code, and differ because the contact doesn't shift the potential evenly through the sheet.", "notes": ["in the first cell, the atoms of the sheet's lowest plane lie from 2.42 to 3.02 Å over the contact's top plane, and the barriers are means over places that differ by up to 0.06 eV", "in the second cell, the atoms of the sheet's lowest plane lie from 2.41 to 3.01 Å over the contact's top plane, and the barriers are means over places that differ by up to 0.09 eV", "some of the sheet's atoms lie about a bond's length from the contact's, so mixed states may lie in its gap"]}, "run_times": ["starting structure from the learned potential PET-MAD, 2 runs (186 to 216 atoms): 122 to 239 s each on 16 vCPUs (AMD EPYC).", "r²SCAN+rVV10 relaxation in our DFT code, 2 runs (186 to 216 atoms): 2,520 to 2,581 s each on 60 vCPUs (Intel Xeon).", "r²SCAN+rVV10 single point in our DFT code, 2 runs (186 to 216 atoms): 391 to 541 s each on 60 vCPUs (AMD EPYC, Intel Xeon).", "r²SCAN+rVV10 single points on the whole and its two parts in our DFT code, 2 runs (186 to 216 atoms): 633 to 931 s each on 60 vCPUs (AMD EPYC, Intel Xeon)."]}